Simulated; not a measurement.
{"formula": "Pt5Cu6Au", "space_group": "Cmmm", "property": "orbital make-up of the electronic states", "method": {"name": "r²SCAN, with Löwdin's projections of the states", "program": "our DFT code", "known_error": "In our tests on 61 crystals, our DFT code and VASP agreed within 0.05 eV on a centre and 1 point on a share nine times in ten, but another choice of orbitals often changes a share by 10 to 60% of itself, and typically moves a centre by 0.1 eV, or by 0.3 for an early metal's d and 0.7 for a metal's p."}, "notes": ["Our DFT code projects the states on free atoms' orbitals, made orthogonal by Löwdin's method, and our own script averages over energy, so counts and shares are approximate.", "A shell's centre is the mean energy of the middle 80% of its filled states, over all its element's atoms, and its marks are the means around their 10% and 90% points. Its count includes its share of the bonds, so a formally empty shell has one too.", "Energies are from the Fermi level, and states are counted down to −12 eV. A shell may have gaps between its marks, so its centre is a mean and needn't be a level. Weight in a distant band can pull a mark far out, and the centre too.", "Densities of states are of both spins, and are converged to about 5%, except beside narrow peaks and in dips. Those at the Fermi level are averaged over about 0.1 eV, so beside a steep edge they take in its tail.", "The rest of the states lies in shells that aren't named, such as most elements' outer s, or in no orbital, as between the atoms. Most metals' empty p shells aren't projected on, so their neighbours' counts and shares take in part of that weight.", "These states are calculated without spin–orbit coupling, which would split Au 5d and Pt 5d."], "values": {"filled_shells": {"Pt 5d": {"electrons_per_atom": 9.2, "centre_eV": -2.91, "lower_mark_eV": -5.4, "upper_mark_eV": -0.5}, "Cu 3d": {"electrons_per_atom": 9.7, "centre_eV": -2.28, "lower_mark_eV": -4.2, "upper_mark_eV": -0.9}, "Au 5d": {"electrons_per_atom": 9.7, "centre_eV": -4.66, "lower_mark_eV": -6.1, "upper_mark_eV": -1.8}}, "states_at_the_fermi_level_per_eV_per_atom": 0.49, "mean_states_per_eV_per_atom_in_ranges_from_the_fermi_level": {"−1.5 to 0 eV": 1.68, "−0.3 to 0 eV": 1.04, "0 to 0.3 eV": 0.38, "0 to 1.5 eV": 0.27}, "shares_at_the_fermi_level_percent": {"Pt 5d": 47, "Cu 3d": 26, "Au 5d": 2, "the rest": 24}, "states_at_the_fermi_level_per_eV_per_atom_of_its_element": {"Pt 5d": 0.55, "Cu 3d": 0.26, "Au 5d": 0.13}}, "structure": {"cell": {"a": 3.914, "b": 11.742, "c": 7.116}, "sites": [["Pt", "2a", 0, 0, 0], ["Pt", "4i", 0, 0.3339, 0], ["Pt", "4j", 0, 0.332, 0.5], ["Cu", "4l", 0, 0.5, 0.2475], ["Cu", "8n", 0, 0.1681, 0.2476], ["Au", "2d", 0, 0, 0.5]], "relaxed_in": "r²SCAN", "starting_structure": "a calculated one from the Alexandria database"}, "ground_state": {"method": "r²SCAN", "program": "our DFT code", "energy_above_hull_meV_per_atom": 19, "magnetic_order": "none"}, "notes_on_the_results": {"notes": ["Within 1.5 eV of the Fermi level the density of states, per eV and atom and averaged over about 0.1 eV, is highest (2.52) at −1.40 eV. Within 1.5 eV of the Fermi level it is lowest (0.20) at +1.40 eV."]}, "run_times": {"this_property": ["Our DFT code, r²SCAN single point with density of states (12 atoms, 500 k-points, 2,916-point k-mesh for the density of states): 60 s on 16 vCPUs (AMD EPYC)."]}}